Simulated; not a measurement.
{"formula": "La3AcCu2O8", "space_group": "P4mm", "property": "refractive index and optical absorption", "method": {"name": "r²SCAN by independent particles, moved to HSE06's gap, without excitons, local fields, phonons or spin–orbit coupling", "program": "dft", "known_error": "We have no test on magnets, and in our tests on 54 other crystals with direct gaps over 1.2 eV, it missed the refractive index measured below the gap by 3% on average."}, "notes": ["Spin–orbit coupling, which is left out, may change the gap and this spectrum.", "The onsets share the error of HSE06's gap. In our tests on nine magnetic oxides of copper, HSE06's gap was always wider than the measured one, by 1.4 eV on average.", "The remaining notes are on the crystal's structure and ground state.", "r²SCAN can choose the wrong magnetic order, or give one to a crystal that really has none."], "caution": "Some of these results are doubtful; see the notes after them.", "structure": {"cell": {"a": 4.014, "c": 12.772}, "sites": [["La", "1a", 0, 0, 0], ["La", "1a", 0, 0, 0.2922], ["La", "1b", 0.5, 0.5, 0.4919], ["Cu", "1a", 0, 0, 0.6365], ["Cu", "1b", 0.5, 0.5, 0.1464], ["Ac", "1b", 0.5, 0.5, 0.7919], ["O", "2c", 0.5, 0, 0.1468], ["O", "2c", 0.5, 0, 0.3925], ["O", "2c", 0.5, 0, 0.6383], ["O", "2c", 0.5, 0, 0.9002]], "relaxed_in": "r²SCAN", "starting_structure": "a guess, made by putting other elements into another crystal's structure, and relaxing or resizing it with learned potentials"}, "values": {"refractive_index_at_long_wavelengths": 2.28, "electronic_permittivity": 5.22, "refractive_index_at_589_nm": 2.52, "refractive_index_at_589_nm_by_polarisation": {"across c": 2.73, "along c": 2.04}, "birefringence_at_long_wavelengths": 0.428, "birefringence_at_589_nm": 0.693, "abbe_number": null, "onset_of_direct_absorption_at_1_per_μm_eV": 2.65, "onset_above_band_gap_eV": 0.59, "onset_of_direct_absorption_at_10_per_μm_eV": 2.92, "direct_absorption_at_589_nm_per_μm": 0, "efficiency_of_an_ideal_solar_cell_0.5_μm_thick_by_direct_absorption_percent": 8.7}, "ground_state": {"method": "r²SCAN", "program": "dft", "energy_above_hull_meV_per_atom": 11, "magnetic_order": "antiferromagnetic"}, "notes_on_the_results": {"notes": ["Every transition is moved up by 1.82 eV, which makes the least direct gap 2.39 eV, as in HSE06. The band gap in HSE06 is 2.06 eV, and without phonons nothing is absorbed between the two.", "The transition across r²SCAN's least direct gap is weak: its Kane energy 2|p|²/m is 0.01 eV, as a mean over polarisations. That is summed over the 3 transitions within about 0.03 eV of the lowest. The first transition at that point whose mean Kane energy is 1 eV or more lies 2.88 eV higher.", "Some polarisation reaches 1 per μm at 2.55 eV, and at 2.66 eV all of them do, a spread of 0.10 eV. By axis, it is first reached at 2.65 eV across c and 2.55 eV along c.", "Up to 9 eV, the mean ε₂, smoothed by 0.1 eV, has a peak of 11 at 3.0 eV.", "The mean index rises by 0.3513 from 656 to 486 nm, for an Abbe number of 4.3, which doesn't count, since the crystal absorbs at or near those wavelengths.", "Sunlight (AM1.5G) offers 13.3 mA/cm² above the band gap of 2.06 eV, of which a film 500 nm thick on a mirror, with no reflection at its front, absorbs 5.4 by direct transitions. With only the radiative loss of a perfect absorber with that gap, a film's efficiency would be 8.7%. With so indirect a gap a real film also absorbs with a phonon's help, as silicon does, and could be far more efficient. That is as uncertain as the absorption near the edge.", "The shift exceeds the gap that it corrects, so the strength of the absorption near the edge is uncertain. Where that absorption is strong, the index is uncertain too, even at long wavelengths. In a magnet one shift for all transitions is crude, and those within an ion's own shell, which colour many such crystals, are missing. r²SCAN misplaces the f levels of La, so the transitions from or to them are unreliable.", "The remaining notes are on the crystal's structure and ground state.", "Without a U, the gap in r²SCAN of a compound with moments on an open d shell can be several times too narrow."]}, "run_times": {"this_property": ["HSE06 single point with band energies (28 atoms, 8 k-points, bands at 4 k-points, spin-polarised): 52 s on 32 vCPUs (Intel Xeon).", "r²SCAN single point with independent-particle optics, 2 runs (28 atoms, 100 k-points, spin-polarised): 1.9 min (1 k-point for the optics, 133 empty bands) and 70 min (183 empty bands, k·p interpolation between the k-points) on 16 vCPUs (Intel Xeon).", "Together these used 20 vCPU-hours."]}}